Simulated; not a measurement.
{"series": "XPS lines: The electrode's outermost Mo site at interface 1, in a stack of amorphous Al₂O₃ between Mo(110) electrodes with 6.2 more O per nm², by what takes it", "what_changes": "what takes it. The atom with the hole differs too, as each member says", "about": "These values are gathered from the members' own records, and the series may have further members that aren't given here. A pair of members is compared in the methods that have both. The methods disagree on it if two put it in opposite orders, each by more than any stated margin, and it's otherwise too close to tell if one is within that margin. Signs are counted likewise. A percentage is null where the mean size is within the margin. Agreement between methods doesn't show that they're right.", "quantities": [{"quantity": "the change that the defect makes in an atom's Mo 3d binding energy, in eV", "methods_and_checks": ["XPS binding energies by ΔSCF in VASP 6.6.1, with plane waves to 420 eV and PAW potentials, in the meta-GGA r²SCAN, the meta-GGA LAK and the GGA PBEsol, each self-consistent. A binding energy is the total energy with one core electron taken from one atom, less the ground state's, with the atoms held. The valence electrons relax about the hole. The hole is spherical and has no spin, and the other core electrons are frozen, so there are no multiplets, spin–orbit splittings, satellites or widths. The structures were relaxed beforehand in our DFT code's r²SCAN. The runs have the one k-point (¼, ¼, 0), 0.2 eV of Gaussian smearing and no spin. The electron goes to the Fermi level, so the cell stays neutral. The hole's periodic images are removed by this study's own model of a Gaussian charge between grounded plates, with the oxide's calculated optical permittivity. The metal's electrons screen the hole, partly on its own atom, whose gain is counted in the bands within about 1 eV of the Fermi level. Holes are made only in the metal and within about 5.5 Å of it, since in so small a cell a further one and its images can pull the oxide's conduction band down to the Fermi level. The defect has the lowest form that a search found near its site, from starts that were built by rule or proposed by learned potentials. It's named as it was built, and its bonds show what it became. Only a few of the added and near atoms have a hole. Most near ones were picked for a bond to an added atom or for the largest change of their potential in our DFT code, so they aren't typical. The Fermi level sets its charge. Its own images are removed by that model too, with the static permittivity and a charge that is fitted to the far atoms' levels. Each binding energy is calculated as a difference from the same line in a gas, and put on an absolute scale by the measured Mo 3d₅/₂ at 233.9 eV in Mo(C₅H₅)₂H₂ (as given in Wiebelhaus, Inorg. Chem.). A shift uses no measured value. Against measurements, this study's HSE06 values (r²SCAN's at metals) were off on average by 0.32 eV (28.4%) in 55 shifts of atoms at interfaces or defects (with the right sign in 50 of the 51 of 0.3 eV or more), 0.33 eV (12.1%) in 16 shifts between layers (with the right sign in 16 of the 16 of 0.3 eV or more) and 0.42 eV (42% of a typical shift of 1 eV) in 38 lines counted from another element's or from a metal's Fermi level. Our marks are 25% with nine right signs in ten for each of the first two groups, and 0.5 eV for the third. By those, the first misses. Without GeO₂'s values, whose miss led us to change Ge's PAW file, the first group was 0.29 eV (26.6%) off, and the first misses. 49 more measured values have no calculated one. A measured peak's assignment to a bonding is itself often inferred, and some were measured on another shell, as Ga's and Ge's 3d. As a test of the frozen core, HSE06's shifts between gas molecules were set against all-electron ΔSCF in PySCF: Mo 3d was, in one shift, 0.33 eV (7%) too large. Each value is one atom's, in one small model, and atoms of one bonding differ by a few tenths of an eV in a glass. The core is frozen but for the hole."], "members": [{"member": "Al in place of Mo (built at Mo72), 1.0 Å outside the electrode's outer plane at interface 1: Mo68, bonded to the added Al, with bonds to nine Mo, one Al and one O", "r²SCAN": -0.27, "LAK": -0.28, "PBEsol": -0.24}, {"member": "La in place of Mo (built at Mo72), 0.6 Å outside the electrode's outer plane at interface 1: Mo73, 3.0 Å from the defect's centre, with bonds to seven Mo and two O", "r²SCAN": -0.33, "LAK": -0.34, "PBEsol": -0.29}, {"member": "La in place of Mo (built at Mo72), 0.6 Å outside the electrode's outer plane at interface 1: Mo76, 3.1 Å from the defect's centre, with bonds to seven Mo and three O", "r²SCAN": -0.17, "LAK": -0.18, "PBEsol": -0.16}, {"member": "Si in place of Mo (built at Mo72), 0.3 Å into the electrode from the electrode's outer plane at interface 1: Mo55, bonded to the added Si, with bonds to twelve Mo and one Si", "r²SCAN": -0.18, "LAK": -0.17, "PBEsol": -0.18}, {"member": "a vacancy of Mo (built at Mo72), 0.3 Å outside the electrode's outer plane at interface 1: Mo73, 2.9 Å from the defect's centre, with bonds to seven Mo and two O", "r²SCAN": -0.13, "LAK": -0.13, "PBEsol": -0.13}], "agreement": {"margin": 0.1, "all methods": {"on_each_member's_sign": {"agree": 5, "disagree": 0}, "on_each_pair's_order": {"agree": 4, "disagree": 0, "too_close_to_tell": 6}}, "LAK against r²SCAN": {"on_each_member's_sign": {"agree": 5, "disagree": 0}, "on_each_pair's_order": {"agree": 4, "disagree": 0, "too_close_to_tell": 6}, "mean_difference": -0.004, "mean_absolute_difference_as_percent_of_the_mean_size": 3.7, "mean_absolute_difference_in_changes_between_members_as_percent_of_their_mean_size": null}, "PBEsol against r²SCAN": {"on_each_member's_sign": {"agree": 5, "disagree": 0}, "on_each_pair's_order": {"agree": 4, "disagree": 0, "too_close_to_tell": 6}, "mean_difference": 0.016, "mean_absolute_difference_as_percent_of_the_mean_size": 7.4, "mean_absolute_difference_in_changes_between_members_as_percent_of_their_mean_size": null}}}, {"quantity": "the change that the defect makes in an atom's O 1s binding energy, in eV", "methods_and_checks": ["XPS binding energies by ΔSCF in VASP 6.6.1, with plane waves to 420 eV and PAW potentials, in the meta-GGA r²SCAN, the meta-GGA LAK and the GGA PBEsol, each self-consistent. A binding energy is the total energy with one core electron taken from one atom, less the ground state's, with the atoms held. The valence electrons relax about the hole. The hole is spherical and has no spin, and the other core electrons are frozen, so there are no multiplets, spin–orbit splittings, satellites or widths. The structures were relaxed beforehand in our DFT code's r²SCAN. The runs have the one k-point (¼, ¼, 0), 0.2 eV of Gaussian smearing and no spin. The electron goes to the Fermi level, so the cell stays neutral. The hole's periodic images are removed by this study's own model of a Gaussian charge between grounded plates, with the oxide's calculated optical permittivity. The metal's electrons screen the hole, partly on its own atom, whose gain is counted in the bands within about 1 eV of the Fermi level. Holes are made only in the metal and within about 5.5 Å of it, since in so small a cell a further one and its images can pull the oxide's conduction band down to the Fermi level. The defect has the lowest form that a search found near its site, from starts that were built by rule or proposed by learned potentials. It's named as it was built, and its bonds show what it became. Only a few of the added and near atoms have a hole. Most near ones were picked for a bond to an added atom or for the largest change of their potential in our DFT code, so they aren't typical. The Fermi level sets its charge. Its own images are removed by that model too, with the static permittivity and a charge that is fitted to the far atoms' levels. Each binding energy is calculated as a difference from the same line in a gas, and put on an absolute scale by the measured O 1s at 539.9 eV in H₂O (as given in Huang, J. Chem. Theory Comput., 20, 7990, 2024). A shift uses no measured value. Against measurements, this study's HSE06 values (r²SCAN's at metals) were off on average by 0.32 eV (28.4%) in 55 shifts of atoms at interfaces or defects (with the right sign in 50 of the 51 of 0.3 eV or more), 0.33 eV (12.1%) in 16 shifts between layers (with the right sign in 16 of the 16 of 0.3 eV or more) and 0.42 eV (42% of a typical shift of 1 eV) in 38 lines counted from another element's or from a metal's Fermi level. Our marks are 25% with nine right signs in ten for each of the first two groups, and 0.5 eV for the third. By those, the first misses. Without GeO₂'s values, whose miss led us to change Ge's PAW file, the first group was 0.29 eV (26.6%) off, and the first misses. 49 more measured values have no calculated one. A measured peak's assignment to a bonding is itself often inferred, and some were measured on another shell, as Ga's and Ge's 3d. Of the shifts in the first two groups, O's 12 were 0.50 eV (32.1%) off. As a test of the frozen core, HSE06's shifts between gas molecules were set against all-electron ΔSCF in PySCF: O 1s was, on average over 15 shifts, 0.02 eV (1%) off. Each value is one atom's, in one small model, and atoms of one bonding differ by a few tenths of an eV in a glass. The core is frozen but for the hole."], "members": [{"member": "Al in place of Mo (built at Mo72), 1.0 Å outside the electrode's outer plane at interface 1: O163, bonded to the added Al, with bonds to three Al", "r²SCAN": 0.64, "LAK": 0.62, "PBEsol": 0.59}, {"member": "La in place of Mo (built at Mo72), 0.6 Å outside the electrode's outer plane at interface 1: O216, bonded to the added La, with bonds to two Mo, one Al and one La", "r²SCAN": -0.07, "LAK": -0.05, "PBEsol": -0.1}, {"member": "Si in place of Mo (built at Mo72), 0.3 Å into the electrode from the electrode's outer plane at interface 1: O163, 3.1 Å from the defect's centre, with bonds to two Al", "r²SCAN": -0.69, "LAK": -0.65, "PBEsol": -0.69}, {"member": "a vacancy of Mo (built at Mo72), 0.3 Å outside the electrode's outer plane at interface 1: O163, 2.5 Å from the defect's centre, with bonds to two Al", "r²SCAN": -0.73, "LAK": -0.67, "PBEsol": -0.74}, {"member": "a vacancy of Mo (built at Mo72), 0.3 Å outside the electrode's outer plane at interface 1: O216, 2.5 Å from the defect's centre, with bonds to two Mo and one Al", "r²SCAN": -0.72, "LAK": -0.67, "PBEsol": -0.73}], "agreement": {"margin": 0.1, "all methods": {"on_each_member's_sign": {"agree": 4, "disagree": 0, "too_close_to_tell": 1}, "on_each_pair's_order": {"agree": 7, "disagree": 0, "too_close_to_tell": 3}}, "LAK against r²SCAN": {"on_each_member's_sign": {"agree": 4, "disagree": 0, "too_close_to_tell": 1}, "on_each_pair's_order": {"agree": 7, "disagree": 0, "too_close_to_tell": 3}, "mean_difference": 0.03, "mean_absolute_difference_as_percent_of_the_mean_size": 6.7, "mean_absolute_difference_in_changes_between_members_as_percent_of_their_mean_size": 5.6}, "PBEsol against r²SCAN": {"on_each_member's_sign": {"agree": 4, "disagree": 0, "too_close_to_tell": 1}, "on_each_pair's_order": {"agree": 7, "disagree": 0, "too_close_to_tell": 3}, "mean_difference": -0.02, "mean_absolute_difference_as_percent_of_the_mean_size": 3.5, "mean_absolute_difference_in_changes_between_members_as_percent_of_their_mean_size": 3.5}}}]}